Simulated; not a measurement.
{"formula": "Na3UF7", "space_group": "Cm", "property": "effective masses", "method": {"name": "r²SCAN+U without spin–orbit coupling or phonons, as the bare bands' conductivity masses, averaged over each edge's carriers at 300 K", "program": "The DFT code and BoltzTraP2 26.3.1"}, "notes": ["A carrier's mass is the harmonic mean over directions.", "The distance to the next band is the least at one k-point, among the states within 0.1 eV of the edge.", "The masses are averaged over magnetic domains.", "A density-of-states mass is that of one band with both spins which would hold as many carriers.", "The moments are held in their order, which a real crystal may have lost at 300 K. Another order, even of nearly the same energy, can halve or double a heavy mass.", "Values are capped at 50 mₑ. A heavier mass is only rough, and the interpolation's noise can make it far too light.", "These masses can depend strongly on the U, and with the same U two codes differed by a quarter in one of our tests. Real carriers in such a crystal may hop as small polarons, which are left out.", "In reality an actinide's 5f bands are much changed by spin–orbit coupling and by correlation, which are left out, so the figures for any edge that is made of them are only a rough guide.", "Coordinates of k are in the reciprocal axes of the conventional cell.", "The remaining notes are on the crystal's structure and ground state.", "The ground state's moments on uranium are the spins alone, without the orbital moments that spin–orbit coupling brings. The real moments on uranium, and their order, may be quite different, or they may vanish.", "In our tests on UO₂, CeO₂ and CeF₃, the gap in r²SCAN+U was about 1 to 3 eV too narrow (against the measured gaps in Chen and Kaltsoyannis, J. Phys. Chem. C 126, 11426, 2022; Lukens et al., Chemical Science, 2023; and Itoh et al., Journal of Luminescence, 2009).", "With spin–orbit coupling a gap in r²SCAN+U is usually too narrow, so it needn't be nearer the real one than the gap without.", "r²SCAN+U can choose the wrong magnetic order, or give one to a crystal that really has none."], "caution": "Some of these results are doubtful; see the notes after them.", "structure": {"cell": {"a": 7.677, "b": 8.149, "c": 6.431, "beta": 123.84}, "sites": [["Na", "2a", 0, 0, 0], ["Na", "4b", 0.0364, 0.2677, 0.5977], ["U", "2a", 0.49, 0, 0.0635], ["F", "2a", 0.1337, 0, 0.7652], ["F", "2a", 0.3537, 0, 0.292], ["F", "2a", 0.6638, 0, 0.8791], ["F", "4b", 0.19, 0.3159, 0.3541], ["F", "4b", 0.4044, 0.2413, 0.8597]], "relaxed_in": "r²SCAN+U (U = 1 eV on uranium)", "starting_structure": "a calculated one from the Alexandria database"}, "values": {"electron_mass_mₑ": "over 50", "electron_masses_by_direction_mₑ": {"along b": "over 50", "at 12° from the normal to the ab plane": "over 50", "at 12° from a": "over 50"}, "electron_density_of_states_mass_mₑ": 28, "effective_density_of_conduction_states_at_300_K_per_cm3": 3.8e+21, "conduction_bottom_at": "zone-boundary point k = (0, 0, 0.5)", "distance_to_the_next_conduction_band_of_its_spin_eV": 0.11, "distance_to_the_conduction_bottom_of_the_other_spin_eV": 0.9, "hole_mass_mₑ": "over 50", "hole_masses_by_direction_mₑ": {"at 14° from the normal to the bc plane": "over 50", "along b": "over 50", "at 14° from c": "over 50"}, "hole_density_of_states_mass_mₑ": 28, "effective_density_of_valence_states_at_300_K_per_cm3": 3.8e+21, "valence_top_at": "zone-boundary point k = (1, 0, −0.5)", "distance_to_the_next_valence_band_of_its_spin_eV": 0.11, "distance_to_the_valence_top_of_the_other_spin_eV": "over 3"}, "ground_state": {"method": "r²SCAN+U", "program": "dft", "energy_above_hull_meV_per_atom": 50, "magnetic_order": "ferromagnetic", "kind_of_order_is_decided_in_this_method": false}, "notes_on_the_results": {"notes": ["Electrons, whose edge lies at the zone-boundary point k = (0, 0, 0.5): 330 mₑ along b, 460 at 12° from the normal to the ab plane and 560 at 12° from a, with a harmonic mean of 430. Their density-of-states mass, that of one band with both spins which would hold as many carriers as all their valleys do, is 28.3 mₑ. At the edge's own wavevector, the next band of its spin lies 0.13 eV higher. Among the states within 0.1 eV of the edge, that vertical distance falls to about 0.11 eV. The other spin's edge lies about 0.90 eV higher.", "Holes, whose edge lies at the zone-boundary point k = (1, 0, −0.5): 380 mₑ at 14° from the normal to the bc plane, 390 along b and 920 at 14° from c, with a harmonic mean of 480. Their density-of-states mass, that of one band with both spins which would hold as many carriers as all their valleys do, is 28.2 mₑ. At the edge's own wavevector, the next band of its spin lies 0.15 eV lower. Among the states within 0.1 eV of the edge, that vertical distance falls to about 0.11 eV. The other spin's edge lies about 3.49 eV lower.", "HSE06 puts the conduction bottom at zone-boundary point k = (0, 1, 0), so the electrons' masses may differ from these.", "HSE06 puts the valence top at zone-boundary point k = (0, 1, 0), so the holes' masses may differ from these.", "The gap of these bands, 2.01 eV, is well under HSE06's, 3.57, so their edges may be other states than the real ones, or have other shapes.", "The remaining notes are on the crystal's structure and ground state.", "The magnetic order is undecided, since the lowest states are too close to rank with confidence.", "An order of the f orbitals strains the crystal by up to 0.5% and shifts atoms by up to 0.06 Å, which is averaged out in the structure that is given."], "on_the_method": {"known_error": "We have no test on magnets or on bands as narrow as its electrons' and holes', whose masses depend strongly on the functional and the U, and whose real carriers often hop as small polarons."}}, "run_times": {"this_property": ["r²SCAN+U single point with band energies, 5 runs (11 atoms, 288 k-points, spin-polarised): from 30 s (bands at 1 k-point) to 1.8 min (bands at 170 k-points) on 16 vCPUs, summing to 5.4 min.", "BoltzTraP2, band interpolation and Boltzmann transport (11 atoms, 5 bands, 170 irreducible k-points): 5 s on 4 vCPUs (AMD EPYC).", "Together these used 87 vCPU-minutes."]}}